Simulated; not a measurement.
{"formula": "HfWSi", "space_group": "Pnma", "property": "surface energy and work function", "of": {"face": "(1 0 1)", "termination": "HfSi, with Hf at 0.46 Å beneath it as cut"}, "method": {"name": "r²SCAN on a slab", "program": "dft", "known_error": "In our r²SCAN tests, work functions were 0.2 eV too low on average and up to 0.7 (37 faces of 16 crystals), and five elements' mean surface energies within 21% of measurement; compounds' are untested."}, "notes": ["The surface stress is rough: in our test on one face of a metal, it went from 0.8 to 1.9 N/m with the mesh and the thickness.", "The cut breaks 16.0 Hf–Si (2.71 to 2.91 Å), 16.0 Hf–W (2.98 to 3.38 Å), 10.7 Hf–Hf (3.29 Å) and 5.3 W–Si (2.59 Å) bonds per nm², for the two new faces together.", "The slab is bare and stoichiometric. A learned potential (PET-OMat) chose its cut and starting positions, from which r²SCAN relaxed it. A reconstruction may have been missed, and no other thickness was tried.", "The values leave out spin–orbit coupling."], "structure": {"cell": {"a": 6.905, "b": 3.502, "c": 8.158}, "sites": [["Hf", "4c", 0.0417, 0.25, 0.1668], ["W", "4c", 0.1332, 0.25, 0.5605], ["Si", "4c", 0.2564, 0.25, 0.86]], "relaxed_in": "r²SCAN", "starting_structure": "a calculated one from the Materials Project", "slab": {"atoms": 24, "thickness_A": 10.5, "surface_cell": {"a": 3.5, "b": 10.69, "gamma": 90.0}}}, "values": {"surface_energy_J_per_m2": 2.56, "work_function_eV": 3.84, "tensile_surface_stress_averaged_over_directions_N_per_m": 1.3, "outer_atoms_move_out_from_slab_middle_A": {"Hf": -0.18, "Si": 0.03}}, "ground_state": {"method": "r²SCAN", "program": "dft", "energy_above_hull_meV_per_atom": 0, "magnetic_order": "none"}, "run_times": {"this_property": ["The learned potential PET-OMat, first guess at the structure, which DFT may not use (12 atoms): 10 s on 4 vCPUs (Intel Xeon).", "The learned potential PET-OMat, screening and relaxations of candidate slabs, 4 runs (at most 112 atoms): from 38 s (1 face) to 2.8 min (14 faces) on 16 vCPUs, summing to 5.0 min.", "r²SCAN relaxation in a fixed cell, 3 runs (24 atoms, cell with vacuum): from 33 s (44 k-points, 6 steps) to 48 s (66 k-points, 6 steps) on 16 vCPUs (AMD EPYC), summing to 2.0 min.", "r²SCAN single point, 4 runs: from 19 s (12 atoms, 1,120 k-points) to 40 s (24 atoms, 112 k-points, cell with vacuum) on 16 vCPUs (AMD EPYC), summing to 2.1 min.", "r²SCAN single point (12 atoms, 1,248 k-points): 32 s on 16 vCPUs (AMD EPYC).", "r²SCAN single point (12 atoms, 1,024 k-points): 36 s on 4 vCPUs (AMD EPYC 9R45).", "Together these used 2.6 vCPU-hours.", "These runs were for 3 cuts of its faces together."]}}